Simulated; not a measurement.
{"formula": "VRu", "space_group": "Pm-3m", "property": "core-level shift in X-ray photoemission", "of": {"line": "V 2p", "reference": "vanadium, in space group 229"}, "method": {"name": "r²SCAN without spin–orbit coupling, with a core electron lifted to the Fermi level on one atom in a supercell of 32 atoms, and the valence electrons relaxed (ΔSCF). Our own script subtracts the reference crystal's result", "program": "VASP 6.6.1", "known_error": "Our only tests on magnets were ten lines of Fe, Co, Ni, NiO, Co₃Sn₂S₂, CuBi₂O₄ and VN (to which r²SCAN gives moments), of which divalent Cu's lay 1.5 eV below the measured one, and the others from 0.7 below to 0.4 above, while in ionic oxides without moments most lines were about 1 eV too high."}, "notes": ["A positive shift is a higher binding energy than the reference's. The initial-state part is from the level's depth in the ground state, and the screening part is positive where the hole is screened less well than in the reference. Satellites, vibrations and surfaces are left out.", "The level's depth is from the crystal's own cell, and the screening part from two runs of the supercell with the same settings, with the hole and without. There the hole's atom is a species of its own, and the others may have softer PAW files.", "The reference was calculated at its measured structure.", "The remaining notes are on the crystal's structure and ground state.", "A real form can lie above another if it is made at high pressure or temperature. DFT can also misrank two forms, as r²SCAN puts rutile above anatase, and hcp Co above bcc.", "r²SCAN can give a metal moments that are too large, or that the real one lacks, and can choose the wrong order."], "caution": "Some of these results are doubtful; see the notes after them.", "structure": {"cell": {"a": 2.997}, "sites": [["V", "1a", 0, 0, 0], ["Ru", "1b", 0.5, 0.5, 0.5]], "relaxed_in": "r²SCAN", "starting_structure": "a calculated one from the Materials Project"}, "values": {"binding_energy_shift_eV": null, "counted_from": "the Fermi level", "reference_counted_from": "the Fermi level"}, "ground_state": {"method": "r²SCAN", "program": "our DFT code", "energy_above_hull_meV_per_atom": 16, "magnetic_order": "ferromagnetic"}, "notes_on_the_results": {"notes": ["With the hole, its atom's moment went from 0.9 to 3.0 μB, which is more than an electron that screens it could do. The electrons have probably ended in another spin state, so these numbers aren't counted as this crystal's values.", "These are the figures that aren't counted. V: 512.29 eV, which is 0.19 higher than in vanadium: +1.08 from the level's depth in the ground state, and −0.89 from the screening of the hole.", "The spins were started in the crystal's ferromagnetic order. The reference, vanadium, is calculated with no moments allowed, so any shift includes what the moments themselves do. The calculated moment on V, if it is real, would split the line into a multiplet. That is left out, since the level is averaged over both spins, so a spectrum's tallest peak may lie elsewhere.", "The remaining notes are on the crystal's structure and ground state.", "Another structure of this formula, one from OQMD in space group Pmma, lies 6 meV per atom below the crystal."]}, "run_times": {"this_property": ["VASP, r²SCAN ground state with its core levels, 2 runs: 14 s (1 atom, 25×25×25 k-mesh) and 44 s (2 atoms, 8,788 k-points, spin-polarised) on 16 vCPUs.", "VASP, r²SCAN ΔSCF core-level binding energy from a ground state and a core-hole run, 2 runs (4×4×4 k-mesh): 2.9 min (27 atoms) and 58 min (32 atoms, spin-polarised) on 16 vCPUs (AMD EPYC).", "Together these used 17 vCPU-hours.", "Its runs, timed or not, include those on its reference."]}}